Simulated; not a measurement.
{"formula": "VSe5", "space_group": "Cmcm", "property": "magnetic ground state among collinear orders", "method": {"name": "r²SCAN+rVV10", "program": "dft", "known_error": "On metals of V to Ni other than oxides and halides in our tests, it told rightly whether a magnet has a net moment or is an antiferromagnet in 82 of 96, made strong magnets' net moments 14% too large on average, and gave moments to 13 of 22 that have no magnetic order."}, "notes": ["The moments are spins alone, and a site's is that within a sphere whose radius is about 0.4 of its atom's shortest bond.", "A label such as Se1 counts that element's sites, in the structure's order.", "r²SCAN+rVV10 can give a metal moments that are too large, or that the real one lacks, and can choose the wrong order."], "caution": "Some of these results are doubtful; see the notes after them.", "values": {"magnetic_order": "antiferromagnetic", "kind_of_order_is_decided_in_this_method": true, "net_moment_μB_per_formula_unit": 0.0, "site_moments_μB": {"V": [1.22, -1.22], "Se1": [0.04, -0.04, 0.0], "Se2": [0.04, -0.04], "Se3": [0.07, -0.07, 0.0]}, "list_of_orders": [{"order": "the ground state's order (spins opposed in half of the V–V pairs at 3.57 Å, 1/4 at 6.49 Å and 1/4 at 6.94 Å)", "energy_meV_per_magnetic_atom": -4.5}, {"order": "spins opposed in none of the V–V pairs at 3.57 Å, all at 6.49 Å and none at 6.94 Å", "energy_meV_per_magnetic_atom": -4.4}, {"order": "spins opposed in none of the V–V pairs at 3.57 Å, all at 6.49 Å and all at 6.94 Å", "energy_meV_per_magnetic_atom": -3.8}, {"order": "spins opposed in none of the V–V pairs at 3.57 Å, half at 6.49 Å and none at 6.94 Å", "energy_meV_per_magnetic_atom": -1.9}, {"order": "spins opposed in all of the V–V pairs at 3.57 Å, half at 6.49 Å and half at 6.94 Å", "energy_meV_per_magnetic_atom": -0.2}, {"order": "parallel spins", "energy_meV_per_magnetic_atom": 0}]}, "structure": {"cell": {"a": 3.553, "b": 13.451, "c": 11.981}, "sites": [["V", "4c", 0, 0.1847, 0.25], ["Se", "4c", 0, 0.8238, 0.25], ["Se", "8f", 0, 0.2842, 0.0661], ["Se", "8f", 0, 0.4289, 0.6546]], "relaxed_in": "r²SCAN+rVV10", "starting_structure": "a calculated one from the Alexandria database"}, "ground_state": {"method": "r²SCAN+rVV10", "program": "dft", "energy_above_hull_meV_per_atom": 15}, "notes_on_the_results": {"notes": ["By their coarse meshes of k-points, the list's energies can be several meV off.", "Spins are opposed in half of the V–V pairs at 3.55 Å. The spins form (111) layers 3.3 Å apart, two up and two down.", "This is the lowest state found from 14 collinear starts. The list's distances and energies, per V, are from rougher runs with fewer k-points, on the structure relaxed from parallel spins. With the two compared states relaxed and with the full k-points, this state lies 8.8 meV per V below parallel spins. The list leaves out further states, from −1.8 up.", "In its magnetic order, a distortion shifts atoms by up to 0.02 Å, which is averaged out in the structure that is given.", "The ground state's bands, in r²SCAN+rVV10, touch or overlap only slightly, and that functional can close a real gap."]}}